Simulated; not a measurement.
{"molecule": "SeCl(OiPr)", "what": "The cross section and rate for the ionisation of chloro(isopropoxo)selenium by electrons, with its polarisability, in the gas", "formula": "C3H7ClOSe", "ligands": {"OiPr": "isopropoxo"}, "about": "Each species is calculated as one molecule in vacuum, in its lowest form found. Molecules are chosen to fill series, and some have never been made.", "series": ["The ions of MCl(OiPr), in the gas", "The ions of Se(OiPr)X, in the gas", "The ions of SeClX, in the gas", "The ions of SeCl₂₋ₙ(OiPr)ₙ, in the gas"], "method": {"structure": "The lowest form found of the neutral, a singlet, from starts that the learned potential OrbMol-v2 proposed. It was relaxed in ωB97X-D3(BJ), in PySCF.", "cross_section": "The binary-encounter-Bethe (BEB) model of Kim and Rudd (Phys. Rev. A 50, 3954), a formula with no fitted constant, on the binding and kinetic energies of Hartree–Fock orbitals from PySCF 2.15.1. Those are in def2-TZVP. The level with the largest share (94%) of the orbital that ωB97X-D3(BJ)'s ion lacks is moved to ωB97M-V's vertical ionisation energy, as is any that lies above that, and the others keep Hartree–Fock's energies, which are often too deep. The rates depend strongly on those levels, so they're rougher than the peak. It's the total over all the ions that a collision gives, but leaves out excitation followed by autoionisation. Orbitals of like energies are listed together. Atoms beyond Ne have that basis uncontracted, and SBKJC core potentials, after Huo and Kim (Chem. Phys. Lett. 319, 576). Ionisation from those cores is left out.", "on_G₀W₀'s_levels": "The same sum, on ωB97X-D3(BJ)'s orbitals in that basis, with their binding energies from PySCF's G₀W₀ (density-fitted, by analytic continuation), and with no level moved. Each estimates a band of the photoelectron spectrum, without spin–orbit coupling, though beyond about 20 eV a real band often breaks up into satellites. Levels that DFT puts deeper than 40 eV only keep DFT's energies, and are marked so. A level's make-up is Löwdin's, in the free atoms' orbitals.", "dipole_and_polarisability": "ωB97M-V without its VV10 term, in PySCF, with all electrons in x2c-TZVPPall and diffuse functions. The polarisability is the electronic part alone, from the dipole in small static fields."}, "checks_against_measurements": ["On 13 measured peak cross sections of main-group molecules (etchants, CO2 and halides of Si, Ga, Ge and Sn), BEB on Hartree–Fock's levels is off by a mean of 1.54 Å² (20.6%), and it misses the limits that were set beforehand (20% in values, 50% in their differences, and 85% of those with the right sign). Its mean signed error is -9.8%, and its largest is 3.71 Å². Its differences between related molecules are 38% off, and 10 of the 11 that are clearly not zero have the right sign. On those 13, BEB on G₀W₀'s levels is off by 22.7%, and misses the limits too. On 7 more (alcohols, oxides of nitrogen and C2H2), which are too few to judge, the two are off by 12.5% and 20.6%, or 16.1% and 19.5% with a rough value for SiMe4.", "The rates, and the cross sections away from the peak, aren't checked.", "On 240 measured photoelectron bands up to 20 eV, of 50 small closed-shell molecules with no metal (matched in order), G₀W₀ is off by a mean of 0.24 eV (1.6%) and at most 1.0 eV, which passes the limit of 3% that was set beforehand. On 58 measured first bands of closed shells, many with heavy atoms, G₀W₀ is off by a mean of 0.15 eV (1.3%) and at most 0.5 eV, which passes the limit of 3% that was set beforehand. Radicals' aren't checked.", "On 16 measured polarisabilities (of hydrides, halides, three metallocenes and OsO4), ωB97M-V is off by a mean of 0.31 Å³ (3.6%), which passes the limit of 6% that was set beforehand, as do its trends. It had no case like this one, so this counts as unchecked."], "vertical_ionisation_energy_eV": {"ωB97M-V": 8.8, "PBE0-D3(BJ)": 8.66, "r²SCAN-D4": 8.53, "B2GP-PLYP-D3(BJ)": 8.72, "CCSD(T)": 8.81}, "Hartree–Fock_orbitals_[binding_eV,kinetic_eV,electrons]": [[9.3, 23.4, 2, "moved to the ionisation energy"], [12.2, 41.3, 2], [12.5, 35.1, 2], [13.1, 30.7, 2], [13.4, 25.7, 2], [13.8, 29.4, 2], [14.6, 31.8, 4], [15.1, 28.4, 2], [15.4, 36.0, 2], [17.2, 35.8, 4], [18.2, 31.9, 2], [21.7, 37.1, 2], [24.2, 26.2, 2], [25.8, 34.8, 2], [28.8, 37.3, 2], [30.3, 15.6, 2], [37.6, 65.2, 2], [306.1, 435.9, 6], [560.4, 794.5, 2]], "BEB_cross_section_Å²": {"10 eV": 0.262, "12 eV": 0.694, "15 eV": 1.98, "20 eV": 5.43, "30 eV": 10.5, "50 eV": 14.9, "70 eV": 15.8, "100 eV": 15.5, "200 eV": 12.2, "500 eV": 7.16, "1000 eV": 4.33}, "its_peak": {"eV": 75, "Å²": 15.9}, "BEB_rate_coefficient_for_Maxwellian_electrons_m³_per_s": {"kT = 2 eV": {"value": 4.2e-16, "with_the_methods'_highest_and_lowest_ionisation_energies": [4.1e-16, 4.8e-16]}, "kT = 3 eV": {"value": 3.1e-15, "with_the_methods'_highest_and_lowest_ionisation_energies": [3.1e-15, 3.4e-15]}, "kT = 5 eV": {"value": 2e-14, "with_the_methods'_highest_and_lowest_ionisation_energies": [2e-14, 2.1e-14]}, "kT = 10 eV": {"value": 1.1e-13, "with_the_methods'_highest_and_lowest_ionisation_energies": [1.1e-13, 1.1e-13]}}, "on_G₀W₀'s_levels": {"G₀W₀_levels_[binding_eV,kinetic_eV,electrons,make-up]": [[8.9, 25.0, 2, "72% Se 4p"], [11.0, 51.3, 2, "53% O 2p"], [11.6, 33.4, 2, "59% Cl 3p"], [12.3, 32.7, 2, "33% C 2p, 28% Cl 3p"], [12.4, 25.5, 2, "74% Cl 3p"], [13.1, 32.0, 2, "55% C 2p, 26% H 1s"], [13.5, 32.7, 2, "32% C 2p"], [14.1, 30.9, 6, "42% C 2p, 25% H 1s"], [15.5, 34.9, 2, "42% C 2p, 26% O 2p"], [15.9, 33.0, 2, "54% C 2p"], [16.8, 32.3, 2, "39% C 2p, 22% O 2p"], [19.5, 38.2, 2, "25% H 1s, 25% C 2p"], [21.5, 28.1, 2, "41% Se 4s"], [22.9, 35.1, 2, "43% C 2s, 29% H 1s"], [25.0, 37.5, 2, "48% C 2s"], [25.9, 16.5, 2, "64% Cl 3s"], [31.7, 63.7, 2, "62% O 2s"], [280.2, 435.5, 6, "99% C 1s", "DFT's"], [524.0, 793.9, 2, "100% O 1s", "DFT's"]], "BEB_cross_section_Å²": {"10 eV": 0.229, "12 eV": 0.753, "15 eV": 2.62, "20 eV": 6.63, "30 eV": 12.4, "50 eV": 17.0, "70 eV": 17.9, "100 eV": 17.3, "200 eV": 13.5, "500 eV": 7.87, "1000 eV": 4.75}, "its_peak": {"eV": 72, "Å²": 17.9}, "BEB_rate_coefficient_for_Maxwellian_electrons_m³_per_s": {"kT = 2 eV": 4.8e-16, "kT = 3 eV": 3.7e-15, "kT = 5 eV": 2.4e-14, "kT = 10 eV": 1.2e-13}, "agreement": "Its first level, at 8.88 eV, is 1% above ωB97M-V's vertical ionisation energy. Its peak is 12% above that on Hartree–Fock's levels, and its rate at kT = 3 eV is 20% above theirs."}, "in_ωB97M-V": {"dipole_moment_D": 2.18, "mean_polarisability_Å³": 12.8}, "atoms_in_ωB97X-D3(BJ)_Å": "Se 0.000 0.000 0.000; Cl -0.299 -0.186 -2.135; C -0.324 -2.843 1.708; C 0.362 -2.684 0.360; C 1.442 -3.723 0.108; O 1.029 -1.395 0.284; H -1.074 -2.051 1.861; H -0.840 -3.814 1.762; H 0.417 -2.793 2.522; H -0.385 -2.725 -0.451; H 1.007 -4.734 0.125; H 1.914 -3.559 -0.872; H 2.219 -3.664 0.886", "run_times": ["ωB97X-D3(BJ) relaxations of a neutral species, with its vibrations, and its single points in four functionals and with spin–orbit coupling, and its ions at that structure, its Hartree–Fock orbitals and its dipole in small fields, in PySCF (13 atoms): 478 s on 8 vCPUs (Intel Xeon).", "ωB97X-D3(BJ) single points of a neutral and its cation, with the neutral's Hartree–Fock orbitals and G0W0 levels, in PySCF (13 atoms): 131 s on 4 vCPUs (AMD EPYC)."]}